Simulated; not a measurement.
{"series": "On MgCl₂(10-14), one Mg atom takes one Br after another", "what_changes": "their number", "about": "These values are gathered from the members' own records, and the series may have further members that aren't given here. A pair of members is compared in the methods that have both. The methods disagree on it if two put it in opposite orders, each by more than any stated margin, and it's otherwise too close to tell if one is within that margin. Signs are counted likewise. A percentage is null where the mean size is within the margin. Agreement between methods doesn't show that they're right.", "quantities": [{"quantity": "the energy to take up the last ligand from its acid, in eV", "methods_and_checks": ["A model of a step in thermal atomic layer etching. Materials and reagents are varied systematically, so this pair needn't be a known or workable etch. Each value is the energy of its equation's right side less the left, so a large positive one is a very unfavourable step. What isn't in square brackets is a gas. Each gas is the one written molecule, though some would condense or form dimers, as those of Al and Ga do strongly. Plane-wave PAW DFT, with no zero-point terms. Learned potentials proposed the structures, r²SCAN+rVV10 converged them, and any other method is a single point on those. RPBE has no dispersion term, so can put a state that dispersion binds, as it does a large adsorbed molecule, far too high. This sort missed our check against the temperatures at which chlorosilanes and TiCl₄ begin to etch fluoride powders, which tests only an order. Over 17 cases, the energy of an atom's whole removal from one flat face in r²SCAN+rVV10 put 28 of 38 like pairs (74%) in the measured order, where the mark was 75% and chance gives 50%. Those cases rest on seven slabs, and no other ligand or sort of surface was tested. With two or more ligands on the atom, one search alone can miss a far lower form. "], "members": [{"member": "1", "note": "[surface] + HBr → [Mg with 1 Br] + HCl.", "r²SCAN+rVV10": -0.02, "HSE06-D3(BJ)": -0.08, "rev-vdW-DF2": 0.01, "RPBE": 0.05, "ωB97M-V": -0.03}, {"member": "2", "note": "[Mg with 1 Br] + HBr → [Mg with 2 Br] + HCl.", "r²SCAN+rVV10": -0.01, "HSE06-D3(BJ)": -0.07, "rev-vdW-DF2": 0.02, "RPBE": 0.06, "ωB97M-V": -0.02}], "agreement": {"margin": 0.03, "all methods but RPBE": {"on_each_member's_sign": {"agree": 0, "disagree": 0, "too_close_to_tell": 2}, "on_each_pair's_order": {"agree": 0, "disagree": 0, "too_close_to_tell": 1}}, "all methods": {"on_each_member's_sign": {"agree": 0, "disagree": 2}, "on_each_pair's_order": {"agree": 0, "disagree": 0, "too_close_to_tell": 1}}, "HSE06-D3(BJ) against r²SCAN+rVV10": {"on_each_member's_sign": {"agree": 0, "disagree": 0, "too_close_to_tell": 2}, "on_each_pair's_order": {"agree": 0, "disagree": 0, "too_close_to_tell": 1}, "mean_difference": -0.06, "mean_absolute_difference_as_percent_of_the_mean_size": null, "mean_absolute_difference_in_changes_between_members_as_percent_of_their_mean_size": null}, "rev-vdW-DF2 against r²SCAN+rVV10": {"on_each_member's_sign": {"agree": 0, "disagree": 0, "too_close_to_tell": 2}, "on_each_pair's_order": {"agree": 0, "disagree": 0, "too_close_to_tell": 1}, "mean_difference": 0.03, "mean_absolute_difference_as_percent_of_the_mean_size": null, "mean_absolute_difference_in_changes_between_members_as_percent_of_their_mean_size": null}, "ωB97M-V against r²SCAN+rVV10": {"on_each_member's_sign": {"agree": 0, "disagree": 0, "too_close_to_tell": 2}, "on_each_pair's_order": {"agree": 0, "disagree": 0, "too_close_to_tell": 1}, "mean_difference": -0.01, "mean_absolute_difference_as_percent_of_the_mean_size": null, "mean_absolute_difference_in_changes_between_members_as_percent_of_their_mean_size": null}, "RPBE against r²SCAN+rVV10": {"on_each_member's_sign": {"agree": 0, "disagree": 0, "too_close_to_tell": 2}, "on_each_pair's_order": {"agree": 0, "disagree": 0, "too_close_to_tell": 1}, "mean_difference": 0.07, "mean_absolute_difference_as_percent_of_the_mean_size": null, "mean_absolute_difference_in_changes_between_members_as_percent_of_their_mean_size": null}}}, {"quantity": "the energy for the atom to leave with its ligands, in eV", "methods_and_checks": ["A model of a step in thermal atomic layer etching. Materials and reagents are varied systematically, so this pair needn't be a known or workable etch. Each value is the energy of its equation's right side less the left, so a large positive one is a very unfavourable step. What isn't in square brackets is a gas. Each gas is the one written molecule, though some would condense or form dimers, as those of Al and Ga do strongly. Plane-wave PAW DFT, with no zero-point terms. Learned potentials proposed the structures, r²SCAN+rVV10 converged them, and any other method is a single point on those. RPBE has no dispersion term, so can put a state that dispersion binds, as it does a large adsorbed molecule, far too high. This sort missed our check against the temperatures at which chlorosilanes and TiCl₄ begin to etch fluoride powders, which tests only an order. Over 17 cases, the energy of an atom's whole removal from one flat face in r²SCAN+rVV10 put 28 of 38 like pairs (74%) in the measured order, where the mark was 75% and chance gives 50%. Those cases rest on seven slabs, and no other ligand or sort of surface was tested. With two or more ligands on the atom, one search alone can miss a far lower form. "], "members": [{"member": "1", "note": "[Mg with 1 Br] → [vacancy] + MgClBr.", "r²SCAN+rVV10": 3.31, "HSE06-D3(BJ)": 3.45, "rev-vdW-DF2": 2.98, "RPBE": 1.84, "ωB97M-V": 3.33}, {"member": "2", "note": "[Mg with 2 Br] → [vacancy] + MgBr₂.", "r²SCAN+rVV10": 3.22, "HSE06-D3(BJ)": 3.41, "rev-vdW-DF2": 2.89, "RPBE": 1.69, "ωB97M-V": 3.26}], "agreement": {"margin": 0.03, "all methods but RPBE": {"on_each_member's_sign": {"agree": 2, "disagree": 0}, "on_each_pair's_order": {"agree": 1, "disagree": 0}}, "all methods": {"on_each_member's_sign": {"agree": 2, "disagree": 0}, "on_each_pair's_order": {"agree": 1, "disagree": 0}}, "HSE06-D3(BJ) against r²SCAN+rVV10": {"on_each_member's_sign": {"agree": 2, "disagree": 0}, "on_each_pair's_order": {"agree": 1, "disagree": 0}, "mean_difference": 0.165, "mean_absolute_difference_as_percent_of_the_mean_size": 5.1, "mean_absolute_difference_in_changes_between_members_as_percent_of_their_mean_size": 55.6}, "rev-vdW-DF2 against r²SCAN+rVV10": {"on_each_member's_sign": {"agree": 2, "disagree": 0}, "on_each_pair's_order": {"agree": 1, "disagree": 0}, "mean_difference": -0.33, "mean_absolute_difference_as_percent_of_the_mean_size": 10.1, "mean_absolute_difference_in_changes_between_members_as_percent_of_their_mean_size": 0.0}, "ωB97M-V against r²SCAN+rVV10": {"on_each_member's_sign": {"agree": 2, "disagree": 0}, "on_each_pair's_order": {"agree": 1, "disagree": 0}, "mean_difference": 0.03, "mean_absolute_difference_as_percent_of_the_mean_size": 0.9, "mean_absolute_difference_in_changes_between_members_as_percent_of_their_mean_size": 22.2}, "RPBE against r²SCAN+rVV10": {"on_each_member's_sign": {"agree": 2, "disagree": 0}, "on_each_pair's_order": {"agree": 1, "disagree": 0}, "mean_difference": -1.5, "mean_absolute_difference_as_percent_of_the_mean_size": 45.9, "mean_absolute_difference_in_changes_between_members_as_percent_of_their_mean_size": 66.7}}}, {"quantity": "the energy of the whole removal from this site, in eV", "methods_and_checks": ["A model of a step in thermal atomic layer etching. Materials and reagents are varied systematically, so this pair needn't be a known or workable etch. Each value is the energy of its equation's right side less the left, so a large positive one is a very unfavourable step. What isn't in square brackets is a gas. Each gas is the one written molecule, though some would condense or form dimers, as those of Al and Ga do strongly. Plane-wave PAW DFT, with no zero-point terms. Learned potentials proposed the structures, r²SCAN+rVV10 converged them, and any other method is a single point on those. RPBE has no dispersion term, so can put a state that dispersion binds, as it does a large adsorbed molecule, far too high. This sort missed our check against the temperatures at which chlorosilanes and TiCl₄ begin to etch fluoride powders, which tests only an order. Over 17 cases, the energy of an atom's whole removal from one flat face in r²SCAN+rVV10 put 28 of 38 like pairs (74%) in the measured order, where the mark was 75% and chance gives 50%. Those cases rest on seven slabs, and no other ligand or sort of surface was tested. With two or more ligands on the atom, one search alone can miss a far lower form. "], "members": [{"member": "1", "note": "[surface] + HBr → [vacancy] + MgClBr + HCl.", "r²SCAN+rVV10": 3.29, "HSE06-D3(BJ)": 3.37, "rev-vdW-DF2": 2.99, "RPBE": 1.89, "ωB97M-V": 3.3}, {"member": "2", "note": "[surface] + 2 HBr → [vacancy] + MgBr₂ + 2 HCl.", "r²SCAN+rVV10": 3.2, "HSE06-D3(BJ)": 3.26, "rev-vdW-DF2": 2.91, "RPBE": 1.81, "ωB97M-V": 3.21}], "agreement": {"margin": 0.03, "all methods but RPBE": {"on_each_member's_sign": {"agree": 2, "disagree": 0}, "on_each_pair's_order": {"agree": 1, "disagree": 0}}, "all methods": {"on_each_member's_sign": {"agree": 2, "disagree": 0}, "on_each_pair's_order": {"agree": 1, "disagree": 0}}, "HSE06-D3(BJ) against r²SCAN+rVV10": {"on_each_member's_sign": {"agree": 2, "disagree": 0}, "on_each_pair's_order": {"agree": 1, "disagree": 0}, "mean_difference": 0.07, "mean_absolute_difference_as_percent_of_the_mean_size": 2.2, "mean_absolute_difference_in_changes_between_members_as_percent_of_their_mean_size": 22.2}, "rev-vdW-DF2 against r²SCAN+rVV10": {"on_each_member's_sign": {"agree": 2, "disagree": 0}, "on_each_pair's_order": {"agree": 1, "disagree": 0}, "mean_difference": -0.295, "mean_absolute_difference_as_percent_of_the_mean_size": 9.1, "mean_absolute_difference_in_changes_between_members_as_percent_of_their_mean_size": 11.1}, "ωB97M-V against r²SCAN+rVV10": {"on_each_member's_sign": {"agree": 2, "disagree": 0}, "on_each_pair's_order": {"agree": 1, "disagree": 0}, "mean_difference": 0.01, "mean_absolute_difference_as_percent_of_the_mean_size": 0.3, "mean_absolute_difference_in_changes_between_members_as_percent_of_their_mean_size": 0.0}, "RPBE against r²SCAN+rVV10": {"on_each_member's_sign": {"agree": 2, "disagree": 0}, "on_each_pair's_order": {"agree": 1, "disagree": 0}, "mean_difference": -1.4, "mean_absolute_difference_as_percent_of_the_mean_size": 43.0, "mean_absolute_difference_in_changes_between_members_as_percent_of_their_mean_size": 11.1}}}, {"quantity": "the energy of the whole removal from the bulk crystal, in eV", "methods_and_checks": ["A model of a step in thermal atomic layer etching. Materials and reagents are varied systematically, so this pair needn't be a known or workable etch. Each value is the energy of its equation's right side less the left, so a large positive one is a very unfavourable step. What isn't in square brackets is a gas. Each gas is the one written molecule, though some would condense or form dimers, as those of Al and Ga do strongly. Plane-wave PAW DFT, with no zero-point terms. Learned potentials proposed the structures, r²SCAN+rVV10 converged them, and any other method is a single point on those. RPBE has no dispersion term, so can put a state that dispersion binds, as it does a large adsorbed molecule, far too high. This sort missed our check against the temperatures at which chlorosilanes and TiCl₄ begin to etch fluoride powders, which tests only an order. Over 17 cases, the energy of an atom's whole removal from one flat face in r²SCAN+rVV10 put 28 of 38 like pairs (74%) in the measured order, where the mark was 75% and chance gives 50%. Those cases rest on seven slabs, and no other ligand or sort of surface was tested. With two or more ligands on the atom, one search alone can miss a far lower form. "], "members": [{"member": "1", "note": "[Mg's share of the crystal] + HBr → MgClBr + HCl.", "r²SCAN+rVV10": 2.62, "HSE06-D3(BJ)": 2.68, "rev-vdW-DF2": 2.34, "RPBE": 1.44, "ωB97M-V": 2.61}, {"member": "2", "note": "[Mg's share of the crystal] + 2 HBr → MgBr₂ + 2 HCl.", "r²SCAN+rVV10": 2.52, "HSE06-D3(BJ)": 2.56, "rev-vdW-DF2": 2.26, "RPBE": 1.35, "ωB97M-V": 2.52}], "agreement": {"margin": 0.03, "all methods but RPBE": {"on_each_member's_sign": {"agree": 2, "disagree": 0}, "on_each_pair's_order": {"agree": 1, "disagree": 0}}, "all methods": {"on_each_member's_sign": {"agree": 2, "disagree": 0}, "on_each_pair's_order": {"agree": 1, "disagree": 0}}, "HSE06-D3(BJ) against r²SCAN+rVV10": {"on_each_member's_sign": {"agree": 2, "disagree": 0}, "on_each_pair's_order": {"agree": 1, "disagree": 0}, "mean_difference": 0.05, "mean_absolute_difference_as_percent_of_the_mean_size": 1.9, "mean_absolute_difference_in_changes_between_members_as_percent_of_their_mean_size": 20.0}, "rev-vdW-DF2 against r²SCAN+rVV10": {"on_each_member's_sign": {"agree": 2, "disagree": 0}, "on_each_pair's_order": {"agree": 1, "disagree": 0}, "mean_difference": -0.27, "mean_absolute_difference_as_percent_of_the_mean_size": 10.5, "mean_absolute_difference_in_changes_between_members_as_percent_of_their_mean_size": 20.0}, "ωB97M-V against r²SCAN+rVV10": {"on_each_member's_sign": {"agree": 2, "disagree": 0}, "on_each_pair's_order": {"agree": 1, "disagree": 0}, "mean_difference": -0.005, "mean_absolute_difference_as_percent_of_the_mean_size": 0.2, "mean_absolute_difference_in_changes_between_members_as_percent_of_their_mean_size": 10.0}, "RPBE against r²SCAN+rVV10": {"on_each_member's_sign": {"agree": 2, "disagree": 0}, "on_each_pair's_order": {"agree": 1, "disagree": 0}, "mean_difference": -1.18, "mean_absolute_difference_as_percent_of_the_mean_size": 45.7, "mean_absolute_difference_in_changes_between_members_as_percent_of_their_mean_size": 10.0}}}]}